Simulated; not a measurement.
{"material": "amorphous Mg₀.₇B₀.₃O₁.₁₅ on monolayer WS₂", "family": "amorphous insulators on monolayer channels", "design": {"channel": "WS2", "host": "Mg", "guest": "B", "share": 0.3, "nitrogen": 0}, "what": "one cell of amorphous Mg₀.₇B₀.₃O₁.₁₅", "formula": "Mg42B18O69", "method": "Quenched from the melt with the learned potential PET-MAD, which also gave the vibrations, and relaxed with its cell in r²SCAN (our DFT code). The gap with vibrations is from one snapshot, so its difference from the gap at rest is noisy. A gap is at Γ. It passes over one filled level for every 20 anions, and up to as many empty ones that are spread over fewer than ten atoms. The optical permittivity is from r²SCAN in VASP.", "check_against_measurements": {"summary": "This method failed its check, against 20 barriers for holes by photoemission on MoS₂ and WS₂ of one or more layers. A change of insulator was 1.31 eV off (root mean square), where 0.5 was allowed and predicting no change gives 1.28. The values were 1.0 eV off, and the worst, one each of TiO₂ and ZnO, 2.5 eV. Three changes of channel on silica were 0.95 eV off, against 0.57. Six conduction edges by internal photoemission were from 0.4 eV too low to 1.4 eV too high. These figures are from before hydrogen was tethered to the anions in the melt. The channel's gap, which the barrier for electrons subtracts, is unchecked, as are the density, the permittivity and the bonds.", "properties": {}}, "caveats": ["By our own rule, a cell is partly crystallised if its cations' strongest Bragg peak is over half a perfect crystal's. Glassy ones have 0.15 to 0.4 of it, and some lie between.", "The hybrid's gaps of these glasses can miss those of real films by about 2 eV either way. Silica's is 9.9 eV against a measured 8.9 (Afanas'ev and Stesmans, 2000)."], "quench_ps": 14.1, "partly_crystallised": false, "density_g_cm3": 2.693, "optical_permittivity_zz": 2.597, "gap_ev": {"r2scan": 4.239, "hse06": 5.292, "dielectric_dependent_pbe0": 7.334, "dielectric_dependent_pbe0_with_vibrations": 7.226}, "cations": {"B": {"anions_around": 3.056, "median_bond_angstrom": 1.378}, "Mg": {"anions_around": 4.762, "median_bond_angstrom": 2.033}}, "largest_force_left_ev_angstrom": 0.044, "structure_from_learned_potential": {"lattice_angstrom": [[11.296, 0.0, 0.0], [0.0, 11.296, 0.0], [0.0, 0.0, 11.296]], "sites_fractional": [["O", 0.3442, 0.7893, 0.105], ["Mg", 0.4381, 0.3816, 0.1398], ["O", 0.9812, 0.3491, 0.981], ["Mg", 0.8055, 0.4467, 0.4712], ["O", 0.5683, 0.1426, 0.8895], ["O", 0.7824, 0.3124, 0.1027], ["O", 0.1353, 0.3998, 0.5421], ["O", 0.2573, 0.8423, 0.4103], ["B", 0.687, 0.7546, 0.1983], ["Mg", 0.5855, 0.5413, 0.3404], ["O", 0.7984, 0.7384, 0.8801], ["O", 0.9039, 0.537, 0.0316], ["O", 0.245, 0.5728, 0.2818], ["O", 0.9919, 0.4231, 0.2519], ["Mg", 0.7653, 0.8463, 0.7376], ["O", 0.3021, 0.7049, 0.9219], ["Mg", 0.8987, 0.8175, 0.178], ["O", 0.3039, 0.087, 0.0327], ["B", 0.9659, 0.6576, 0.3807], ["Mg", 0.2227, 0.6694, 0.4295], ["B", 0.6916, 0.087, 0.8679], ["Mg", 0.1391, 0.0142, 0.0555], ["Mg", 0.7426, 0.6085, 0.9841], ["Mg", 0.1049, 0.2401, 0.9355], ["Mg", 0.1281, 0.9602, 0.3533], ["B", 0.999, 0.4685, 0.0095], ["O", 0.05, 0.6878, 0.4624], ["B", 0.8054, 0.9193, 0.5221], ["Mg", 0.8993, 0.0421, 0.9404], ["B", 0.2238, 0.3232, 0.5131], ["O", 0.4414, 0.3063, 0.8605], ["O", 0.9888, 0.6766, 0.2601], ["O", 0.7242, 0.206, 0.5801], ["O", 0.6953, 0.4647, 0.8885], ["B", 0.9966, 0.031, 0.5573], ["O", 0.408, 0.4962, 0.0193], ["O", 0.287, 0.0344, 0.6675], ["O", 0.9071, 0.3149, 0.4885], ["O", 0.477, 0.9819, 0.6107], ["B", 0.273, 0.7882, 0.0072], ["Mg", 0.5422, 0.8087, 0.834], ["O", 0.2875, 0.0141, 0.3041], ["O", 0.0867, 0.9636, 0.5195], ["O", 0.5815, 0.0117, 0.158], ["Mg", 0.1044, 0.5444, 0.1993], ["Mg", 0.3356, 0.1816, 0.3223], ["Mg", 0.4047, 0.1508, 0.5672], ["Mg", 0.8746, 0.2447, 0.6534], ["O", 0.6836, 0.995, 0.7811], ["Mg", 0.0029, 0.7329, 0.626], ["O", 0.1794, 0.8615, 0.9899], ["O", 0.9099, 0.1088, 0.1111], ["O", 0.7151, 0.1393, 0.3145], ["O", 0.1135, 0.5079, 0.0292], ["Mg", 0.2322, 0.8773, 0.5859], ["O", 0.9791, 0.5768, 0.6959], ["Mg", 0.5205, 0.4664, 0.8882], ["O", 0.342, 0.5456, 0.4587], ["O", 0.2462, 0.5211, 0.7708], ["Mg", 0.2703, 0.6908, 0.7492], ["Mg", 0.8123, 0.3432, 0.9142], ["O", 0.1389, 0.7989, 0.7084], ["Mg", 0.5203, 0.8193, 0.5367], ["B", 0.8853, 0.5017, 0.695], ["Mg", 0.047, 0.3308, 0.3939], ["O", 0.5658, 0.6525, 0.908], ["O", 0.6392, 0.4071, 0.4469], ["Mg", 0.1501, 0.1325, 0.7297], ["O", 0.3367, 0.25, 0.1651], ["B", 0.9669, 0.0754, 0.2141], ["O", 0.4758, 0.1646, 0.4153], ["O", 0.1428, 0.1947, 0.1], ["O", 0.9036, 0.3904, 0.7436], ["O", 0.9775, 0.1564, 0.3034], ["O", 0.7725, 0.6913, 0.1389], ["O", 0.4599, 0.8972, 0.3597], ["O", 0.3157, 0.2948, 0.5867], ["O", 0.5698, 0.7214, 0.1871], ["Mg", 0.7339, 0.6814, 0.5348], ["O", 0.4353, 0.4741, 0.2835], ["O", 0.5184, 0.4808, 0.6975], ["O", 0.521, 0.2055, 0.693], ["Mg", 0.5981, 0.2632, 0.3556], ["B", 0.6174, 0.9742, 0.049], ["Mg", 0.8607, 0.5491, 0.2077], ["O", 0.5794, 0.6637, 0.4654], ["B", 0.6919, 0.3685, 0.1629], ["O", 0.7793, 0.5323, 0.6371], ["O", 0.7028, 0.4756, 0.2162], ["O", 0.0214, 0.9637, 0.2174], ["O", 0.9189, 0.8901, 0.8118], ["Mg", 0.6286, 0.9898, 0.3363], ["Mg", 0.6065, 0.3457, 0.6081], ["B", 0.3418, 0.5247, 0.3395], ["O", 0.172, 0.2907, 0.7897], ["Mg", 0.9573, 0.2829, 0.1523], ["O", 0.7895, 0.1686, 0.8569], ["B", 0.3941, 0.9785, 0.6996], ["B", 0.3406, 0.9188, 0.3589], ["B", 0.8792, 0.8222, 0.9094], ["O", 0.2102, 0.2627, 0.4068], ["O", 0.0029, 0.1185, 0.6374], ["O", 0.7126, 0.0314, 0.9959], ["Mg", 0.4621, 0.6601, 0.0476], ["B", 0.5106, 0.222, 0.813], ["Mg", 0.8311, 0.1729, 0.4293], ["O", 0.6878, 0.9377, 0.5033], ["Mg", 0.6339, 0.0706, 0.63], ["O", 0.9188, 0.8652, 0.0138], ["O", 0.8832, 0.013, 0.5018], ["Mg", 0.4336, 0.0309, 0.9434], ["Mg", 0.2579, 0.5354, 0.9434], ["O", 0.5443, 0.8984, 0.9918], ["B", 0.2656, 0.1818, 0.0991], ["Mg", 0.6521, 0.5876, 0.7583], ["O", 0.7298, 0.851, 0.2603], ["O", 0.8561, 0.6073, 0.4082], ["Mg", 0.4575, 0.5918, 0.5748], ["Mg", 0.33, 0.3718, 0.7394], ["O", 0.5899, 0.3015, 0.1756], ["O", 0.4092, 0.9286, 0.8064], ["Mg", 0.0908, 0.893, 0.844], ["Mg", 0.4734, 0.8668, 0.1822], ["Mg", 0.7167, 0.1498, 0.1427], ["O", 0.075, 0.0681, 0.8901], ["O", 0.365, 0.7456, 0.6122], ["O", 0.6294, 0.7518, 0.6844], ["Mg", 0.099, 0.4386, 0.7093], ["O", 0.8469, 0.8173, 0.5753]]}, "structure_after_r2scan": {"lattice_angstrom": [[11.428, 0.172, 0.088], [0.172, 11.088, 0.048], [0.088, 0.048, 11.289]], "sites_fractional": [["O", 0.352, 0.7931, 0.1037], ["Mg", 0.4367, 0.3796, 0.141], ["O", 0.9849, 0.3465, 0.9801], ["Mg", 0.8036, 0.4456, 0.473], ["O", 0.5777, 0.1493, 0.8858], ["O", 0.7865, 0.3126, 0.1011], ["O", 0.136, 0.406, 0.5418], ["O", 0.2522, 0.8396, 0.41], ["B", 0.6879, 0.7598, 0.1991], ["Mg", 0.5857, 0.554, 0.3324], ["O", 0.7878, 0.738, 0.8834], ["O", 0.9055, 0.5384, 0.0315], ["O", 0.2424, 0.5618, 0.281], ["O", 0.9917, 0.4177, 0.2534], ["Mg", 0.7644, 0.8426, 0.7345], ["O", 0.3078, 0.703, 0.9233], ["Mg", 0.9036, 0.8154, 0.1673], ["O", 0.3023, 0.0883, 0.0301], ["B", 0.9616, 0.6566, 0.3813], ["Mg", 0.208, 0.6668, 0.4215], ["B", 0.6994, 0.0908, 0.8656], ["Mg", 0.1432, 0.0095, 0.0593], ["Mg", 0.738, 0.6068, 0.9895], ["Mg", 0.1076, 0.2343, 0.9333], ["Mg", 0.1178, 0.9709, 0.3562], ["B", 0.0007, 0.4675, 0.009], ["O", 0.0403, 0.6859, 0.4651], ["B", 0.8005, 0.9216, 0.519], ["Mg", 0.899, 0.0439, 0.9501], ["B", 0.226, 0.3279, 0.5122], ["O", 0.438, 0.3062, 0.8619], ["O", 0.9895, 0.6737, 0.26], ["O", 0.7223, 0.2115, 0.5844], ["O", 0.6952, 0.4626, 0.8909], ["B", 0.9897, 0.0263, 0.5633], ["O", 0.4084, 0.495, 0.0207], ["O", 0.2864, 0.0332, 0.6608], ["O", 0.908, 0.3117, 0.4917], ["O", 0.4804, 0.9876, 0.6123], ["B", 0.2777, 0.7862, 0.0099], ["Mg", 0.54, 0.8101, 0.8352], ["O", 0.2777, 0.0151, 0.3017], ["O", 0.0803, 0.9567, 0.5244], ["O", 0.5777, 0.024, 0.155], ["Mg", 0.1034, 0.5381, 0.1996], ["Mg", 0.3346, 0.1789, 0.3203], ["Mg", 0.4071, 0.1535, 0.5611], ["Mg", 0.8696, 0.2408, 0.661], ["O", 0.6955, 0.9988, 0.7791], ["Mg", 0.9999, 0.743, 0.6368], ["O", 0.1772, 0.8526, 0.999], ["O", 0.9084, 0.1057, 0.1182], ["O", 0.7155, 0.1476, 0.3152], ["O", 0.1136, 0.5045, 0.0292], ["Mg", 0.2342, 0.8736, 0.5871], ["O", 0.9753, 0.5795, 0.6999], ["Mg", 0.5203, 0.4673, 0.8868], ["O", 0.3434, 0.5588, 0.4564], ["O", 0.2438, 0.5167, 0.7753], ["Mg", 0.2773, 0.6873, 0.7508], ["Mg", 0.8183, 0.3442, 0.9145], ["O", 0.1459, 0.7946, 0.7114], ["Mg", 0.5223, 0.824, 0.5386], ["B", 0.8864, 0.502, 0.6966], ["Mg", 0.0477, 0.3311, 0.4003], ["O", 0.5645, 0.6525, 0.9109], ["O", 0.6392, 0.4126, 0.4438], ["Mg", 0.1441, 0.1193, 0.7299], ["O", 0.3308, 0.2519, 0.1641], ["B", 0.9676, 0.0648, 0.2168], ["O", 0.4798, 0.1593, 0.4052], ["O", 0.1396, 0.1932, 0.1029], ["O", 0.9067, 0.3885, 0.746], ["O", 0.9849, 0.1384, 0.3105], ["O", 0.7761, 0.6972, 0.1393], ["O", 0.4514, 0.8985, 0.3575], ["O", 0.3235, 0.3063, 0.5789], ["O", 0.5739, 0.7182, 0.1908], ["Mg", 0.7331, 0.6814, 0.5334], ["O", 0.4391, 0.4735, 0.2856], ["O", 0.5238, 0.4865, 0.6983], ["O", 0.5176, 0.2101, 0.6903], ["Mg", 0.5939, 0.2733, 0.3508], ["B", 0.6201, 0.98, 0.0491], ["Mg", 0.8609, 0.549, 0.2098], ["O", 0.5815, 0.6686, 0.4647], ["B", 0.6934, 0.3722, 0.1563], ["O", 0.7814, 0.5313, 0.6373], ["O", 0.7018, 0.4818, 0.207], ["O", 0.0233, 0.9507, 0.2117], ["O", 0.9296, 0.8514, 0.7904], ["Mg", 0.6142, 0.0075, 0.3397], ["Mg", 0.6065, 0.3519, 0.6074], ["B", 0.3434, 0.5259, 0.34], ["O", 0.1724, 0.2803, 0.7843], ["Mg", 0.9615, 0.279, 0.1527], ["O", 0.7971, 0.1701, 0.8561], ["B", 0.394, 0.9817, 0.6985], ["B", 0.3324, 0.9166, 0.3563], ["B", 0.8807, 0.8085, 0.8972], ["O", 0.2107, 0.2593, 0.4111], ["O", 0.9958, 0.1115, 0.6464], ["O", 0.7173, 0.0333, 0.997], ["Mg", 0.4642, 0.6576, 0.051], ["B", 0.5126, 0.2255, 0.8105], ["Mg", 0.827, 0.1748, 0.4323], ["O", 0.6847, 0.9453, 0.4998], ["Mg", 0.6341, 0.0733, 0.631], ["O", 0.9234, 0.8615, 0.9963], ["O", 0.879, 0.0149, 0.5063], ["Mg", 0.4396, 0.0411, 0.9443], ["Mg", 0.2591, 0.5333, 0.9468], ["O", 0.5504, 0.9037, 0.9919], ["B", 0.2617, 0.1822, 0.0998], ["Mg", 0.6546, 0.5889, 0.7606], ["O", 0.721, 0.8606, 0.2571], ["O", 0.8527, 0.6055, 0.4036], ["Mg", 0.4603, 0.5958, 0.5721], ["Mg", 0.3244, 0.3634, 0.7404], ["O", 0.5928, 0.3056, 0.1685], ["O", 0.4115, 0.9403, 0.8092], ["Mg", 0.0869, 0.877, 0.8545], ["Mg", 0.4782, 0.8702, 0.1819], ["Mg", 0.7184, 0.1515, 0.1442], ["O", 0.0711, 0.0596, 0.8946], ["O", 0.3753, 0.7526, 0.6217], ["O", 0.63, 0.7547, 0.6852], ["Mg", 0.0974, 0.439, 0.7117], ["O", 0.8409, 0.8155, 0.569]]}, "run_times": ["r²SCAN and HSE06 on the channel in our DFT code, 2 runs (3 to 12 atoms): 22 to 28 s each on 16 vCPUs (AMD EPYC, Intel Xeon).", "melt, quench and vibrations of the glass with PET-MAD, 6 runs (129 atoms): 2,353 to 2,825 s each on 4 vCPUs (AMD EPYC).", "r²SCAN relaxation of the glass in our DFT code, 6 runs (129 atoms): 136 to 597 s each on 16 vCPUs (AMD EPYC, Intel Xeon).", "levels of the glass in our DFT code, once with HSE06 and twice with dielectric-dependent PBE0, 6 runs (129 atoms): 251 to 660 s each on 16 vCPUs (Intel Xeon).", "melt and quench of the film with PET-MAD, 16 runs (156 atoms): 1,926 to 3,214 s each on 4 vCPUs (AMD EPYC).", "relaxation of the sheet on the film with PET-MAD and D3, 16 runs (192 atoms): 480 to 947 s each on 4 vCPUs (AMD EPYC, Intel Xeon).", "r²SCAN+rVV10 relaxation of the stack in our DFT code, 16 runs (192 atoms): 54 to 220 s each on 16 vCPUs (AMD EPYC, Intel Xeon)."]}